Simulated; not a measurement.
{"formula": "Bi3InSe6", "space_group": "R3m", "property": "electric field gradients and quadrupole couplings", "method": {"name": "r²SCAN+rVV10", "program": "dft", "known_error": "In our tests on 74 crystals, 83 quadrupole couplings of various elements lay typically 10% from the measured ones, and within 25% four times in five, though small ones can be far off."}, "notes": ["The gradients are for atoms at rest. Vzz is the tensor's principal value of largest size. A coupling is the size of eQVzz/h, for the isotope's tabulated quadrupole moment Q (Stone, IAEA, INDC(NDS)-0833, 2021, and for Bi arXiv:2503.19488). A site's number counts its element's sites in the structure's order. The gradients are calculated with harder PAW data than usual, which can change the gradients at elements other than Bi by about a tenth.", "Spin–orbit coupling is left out, which can move the gradients at and beside Bi and In. In our tests it moved some heavy elements' by next to nothing, and Bi's in Bi₂Se₃ by over half.", "The remaining notes are on the crystal's structure and ground state.", "The ground state's two gaps alone don't show whether spin–orbit coupling has inverted the bands.", "Without spin–orbit coupling, the gap in r²SCAN+rVV10 of a compound of Pb, Bi or Po can be far wider than the real one, as it is in PbTe and Bi₂Te₃.", "With spin–orbit coupling a gap in r²SCAN+rVV10 is usually too narrow, unless the bands are inverted, so it needn't be nearer the real one than the gap without."], "values": {"sites": {"Bi1": {"Vzz_1e21_V_per_m2": 0.44, "asymmetry": 0.0, "Vzz_axis": "along c", "isotope": "209Bi", "quadrupole_coupling_size_MHz": 4.45, "highest_NQR_line_MHz": 0.741}, "Bi2": {"Vzz_1e21_V_per_m2": 1.85, "asymmetry": 0.0, "Vzz_axis": "along c", "isotope": "209Bi", "quadrupole_coupling_size_MHz": 18.8, "highest_NQR_line_MHz": 3.14}, "Bi3": {"Vzz_1e21_V_per_m2": 1.64, "asymmetry": 0.0, "Vzz_axis": "along c", "isotope": "209Bi", "quadrupole_coupling_size_MHz": 16.8, "highest_NQR_line_MHz": 2.8}, "In": {"Vzz_1e21_V_per_m2": 7.98, "asymmetry": 0.0, "isotope": "115In", "quadrupole_coupling_size_MHz": 149, "highest_NQR_line_MHz": 24.8}, "Se1": {"Vzz_1e21_V_per_m2": -2.16, "asymmetry": 0.0}, "Se2": {"Vzz_1e21_V_per_m2": 1.34, "asymmetry": 0.0}, "Se3": {"Vzz_1e21_V_per_m2": -1.77, "asymmetry": 0.0}, "Se4": {"Vzz_1e21_V_per_m2": -2.81, "asymmetry": 0.0}, "Se5": {"Vzz_1e21_V_per_m2": 9.05, "asymmetry": 0.0}, "Se6": {"Vzz_1e21_V_per_m2": -11.4, "asymmetry": 0.0}}}, "structure": {"cell": {"a": 4.095, "c": 58.088}, "sites": [["Bi", "3a", 0, 0, 0], ["Bi", "3a", 0, 0, 0.1029], ["Bi", "3a", 0, 0, 0.5035], ["In", "3a", 0, 0, 0.6023], ["Se", "3a", 0, 0, 0.1973], ["Se", "3a", 0, 0, 0.2994], ["Se", "3a", 0, 0, 0.409], ["Se", "3a", 0, 0, 0.6937], ["Se", "3a", 0, 0, 0.803], ["Se", "3a", 0, 0, 0.9137]], "relaxed_in": "r²SCAN+rVV10", "starting_structure": "a calculated one from the Materials Project"}, "ground_state": {"method": "r²SCAN+rVV10", "program": "dft", "energy_above_hull_meV_per_atom": 4, "magnetic_order": "none"}, "notes_on_the_results": {"notes": ["By Löwdin's projections, Bi1's p orbital along the axis of Vzz holds 0.77 electrons, and the two across it 0.79 each on average; Bi2's p orbital along the axis of Vzz holds 0.78 electrons, and the two across it 0.79 each on average; Bi3's p orbital along the axis of Vzz holds 0.78 electrons, and the two across it 0.79 each on average. These counts move charge from anions to cations, so they compare only between sites with like neighbours, and to about 0.03 electron. So small an imbalance says little about the gradient."]}, "run_times": {"this_property": ["r²SCAN+rVV10 single point with electric field gradients (10 atoms, 169 k-points, 800 eV cutoff): 2.5 min on 4 vCPUs (Intel Xeon).", "r²SCAN+rVV10 single point (10 atoms, 169 k-points): 35 s on 4 vCPUs (Intel Xeon).", "Together these used 13 vCPU-minutes."]}}